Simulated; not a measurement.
{"formula": "Rb2TaOF5", "space_group": "I4mm", "property": "refractive index and optical absorption", "method": {"name": "r²SCAN by independent particles, moved to HSE06's gap, without excitons, local fields, phonons or spin–orbit coupling", "program": "dft", "known_error": "In our tests on 54 crystals with direct gaps over 1.2 eV, it missed the refractive index measured below the gap by 3% on average, while Abbe numbers were about a quarter too high, and absorption near the edge was often only half the measured."}, "notes": ["The onsets share the error of HSE06's gap. In our tests on 35 oxides of early transition metals to which it gave over 4 eV, HSE06's gap was always wider than the measured one, mostly an edge of absorption, by 1.0 eV on average.", "The remaining notes are on the crystal's structure and ground state.", "In a wide-gap oxide of Ti, V, Nb, Ta, Mo or W, the gap in r²SCAN is typically 0 to 15% below the measured edge of absorption, by our tests."], "caution": "Some of these results are doubtful; see the notes after them.", "values": {"refractive_index_at_long_wavelengths": 1.5, "electronic_permittivity": 2.24, "refractive_index_at_589_nm": 1.51, "refractive_index_at_589_nm_by_polarisation": {"across c": 1.48, "along c": 1.57}, "birefringence_at_long_wavelengths": 0.083, "birefringence_at_589_nm": 0.089, "abbe_number": 68, "onset_of_direct_absorption_at_1_per_μm_eV": 7.14, "onset_above_band_gap_eV": 0.01, "onset_of_direct_absorption_at_10_per_μm_eV": 8.08, "direct_absorption_at_589_nm_per_μm": 0, "efficiency_of_an_ideal_solar_cell_0.5_μm_thick_by_direct_absorption_percent": 0.0}, "structure": {"cell": {"a": 5.955, "c": 9.589}, "sites": [["Rb", "4b", 0, 0.5, 0], ["Ta", "2a", 0, 0, 0.251], ["O", "2a", 0, 0, 0.4364], ["F", "2a", 0, 0, 0.033], ["F", "8c", 0.2291, 0.2291, 0.2272]], "relaxed_in": "r²SCAN", "starting_structure": "a calculated one from the Alexandria database"}, "ground_state": {"method": "r²SCAN", "program": "dft", "energy_above_hull_meV_per_atom": 46, "magnetic_order": "none"}, "notes_on_the_results": {"notes": ["Every transition is moved up by 1.29 eV, which makes the least direct gap 7.13 eV, as in HSE06. That is also its band gap.", "The transition across r²SCAN's least direct gap, at Γ, is weak: its Kane energy 2|p|²/m is 0.06 eV, as a mean over polarisations (0.09 across c and 0.00 along c). That is summed over the 2 transitions within about 0.03 eV of the lowest. The first transition at that point whose mean Kane energy is 1 eV or more lies 1.00 eV higher.", "Some polarisation reaches 1 per μm at 7.13 eV, but from 7.46 to 8.03 eV none does, and only at 8.05 eV do they all. By axis, it is first reached at 7.13 eV across c and 8.05 eV along c. In between, the strongest absorption falls back to 0.00 per μm, at 7.68 eV.", "Up to 14 eV, the mean ε₂, smoothed by 0.1 eV, has 6 peaks, of which the lowest in energy and the most prominent are 4.9 at 8.2 eV, 2.9 at 9.2 eV, 2.6 at 10.2 eV and 2.2 at 13.8 eV.", "A weaker band lies below the main absorption, and the onset at 1 per μm may be either's."]}, "run_times": {"this_property": ["HSE06 single point with band energies (9 atoms, 32 k-points, bands at 3 k-points): 17 s on 16 vCPUs (Intel Xeon).", "r²SCAN single point with independent-particle optics (9 atoms, 5×5×5 k-mesh, 78 bands, k·p interpolation between the k-points): 40 s on 4 vCPUs (Intel Xeon).", "r²SCAN single point with independent-particle optics (9 atoms, 5×5×5 k-mesh, 1 k-point for the optics, 28 empty bands): 16 s on 4 vCPUs (Intel Xeon).", "Together these used 8.3 vCPU-minutes."]}}